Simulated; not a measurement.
{"formula": "YWN3", "space_group": "Cmcm", "property": "dielectric response", "method": {"name": "r²SCAN perturbation theory, at 0 K", "program": "dft", "known_error": "In our tests against measurements, in r²SCAN, electronic permittivities over 5, in transition metals' compounds, were typically 16% too high (12 crystals), and static ones under 20 in those compounds were 13% off (10, mostly measured at room temperature)."}, "notes": ["In our tests on crystals that have gaps under 1.5 eV and no Pb or Bi, the electronic permittivity was up to 40% off.", "The indices and the reflectance, at normal incidence, hold well below the gap and above the vibrations, and the polarisability is by Clausius and Mossotti's relation. A single permittivity is a mean over directions, and the single index and the reflectance follow from the mean electronic permittivity. The principal indices are listed lowest first, and the birefringence is their spread.", "Tensors have x along a and y in the plane of a and b, and a Born tensor is that of the atom at its site's listed position, with a row for each direction of the field. An element's sites are numbered in the structure's order.", "The listed frequencies are harmonic, at Γ and transverse, with each degenerate set given once. Stability away from Γ wasn't calculated.", "The values leave out spin–orbit coupling.", "The remaining notes are on the crystal's structure and ground state.", "The gap in r²SCAN is typically 20 to 30% too narrow, by our tests."], "caution": "Some of these results are doubtful; see the notes after them.", "values": {"static_permittivity": 17.8, "electronic_permittivity": 7.41, "ionic_permittivity": 10.3, "refractive_index": 2.72, "principal_refractive_indices": [2.498, 2.781, 2.872], "birefringence": 0.374, "reflectance_below_the_gap": 0.214, "electronic_polarisability_Å3_per_formula_unit": 11.1, "static_permittivity_tensor": [[18.9, 0, 0], [0, 14.1, 0], [0, 0, 20.2]], "electronic_permittivity_tensor": [[8.25, 0, 0], [0, 6.24, 0], [0, 0, 7.74]], "born_charges_e": [{"site": "Y", "mean": 4.27, "tensor": [[3.57, 0, 0], [0, 4.39, 0], [0, 0, 4.84]]}, {"site": "W", "mean": 5.04, "tensor": [[7.04, 0, 0], [0, 2.96, 0], [0, 0, 5.12]]}, {"site": "N1", "mean": -3.46, "tensor": [[-6.76, 0, 0], [0, -2.4, 0], [0, 0, -1.21]]}, {"site": "N2", "mean": -2.93, "tensor": [[-1.93, 0, 0], [0, -2.47, -0.55], [0, -1.8, -4.38]]}], "infrared_active_frequencies_cm-1": [141, 146, 217, 264, 296, 409, 452, 612, 640, 717, 951], "permittivity_that_each_adds": [0.45, 1.57, 1.65, 0.75, 0.33, 0.79, 0.71, 2.32, 0.15, 1.51, 0.11], "other_optical_frequencies_cm-1": [74, 108, 121, 147, 184, 186, 280, 387, 423, 431, 437, 469, 590, 611, 803, 967], "highest_polar_longitudinal_frequency_cm-1": 981}, "structure": {"cell": {"a": 3.434, "b": 13.166, "c": 6.029}, "sites": [["Y", "4c", 0, 0.1846, 0.25], ["W", "4c", 0, 0.429, 0.25], ["N", "4c", 0, 0.9965, 0.25], ["N", "8f", 0, 0.3404, 0.0186]], "relaxed_in": "r²SCAN", "starting_structure": "a calculated one from the Materials Project"}, "ground_state": {"method": "r²SCAN", "program": "dft", "energy_above_hull_meV_per_atom": 28, "magnetic_order": "none"}, "notes_on_the_results": {"notes": ["The k-mesh may be coarse for the vibrations. It wasn't refined further, since a small error in their forces would change the static permittivity by under 4%.", "Of the 10.3 that the ions add to the mean permittivity, 2.32 comes from the vibration at 612 cm⁻¹ (kinetic energy 93% N), 1.65 from that at 217 cm⁻¹ (72% Y and 22% W) and 1.57 from that at 146 cm⁻¹ (56% Y, 27% W and 17% N). The lowest vibration that adds 0.1 or more is at 141 cm⁻¹ (65% Y and 32% W), and adds 0.45. The polar vibrations' mean frequency, weighted by what each adds and taken over inverse squares, is 251 cm⁻¹.", "The lowest optical vibration's kinetic energy is 87% W, and the highest one's 97% N.", "The structure's symmetry forbids piezoelectricity.", "The remaining notes are on the crystal's structure and ground state.", "The crystal lies 28 meV per atom above another structure of this formula, one from our own calculations in space group Pnma."]}, "run_times": {"this_property": ["r²SCAN DFPT Γ-point phonons, permittivity and Born charges with their ground state (10 atoms, 144 k-points, further k-points of its own for the field's response): 23 s on 16 vCPUs (AMD EPYC)."]}}